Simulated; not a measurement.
{"formula": "LaSc2Cu4Al", "space_group": "R-3m", "property": "relaxed structure and formation energy", "method": {"name": "r²SCAN", "program": "dft", "known_error": "On alloys and other crystals with few anions or none in our tests, it missed measured formation enthalpies by 0.05 eV per atom and volumes by 1.5% on average. Its competing phases and elements may have used any of our builds. Put on one zero, their energies agreed within 0.13 meV per atom in nine of ten, but about one magnetic run in fifty ended in another state."}, "notes": ["A learned potential took the relaxation's first steps, and DFT finished it. No distortion of lower symmetry was looked for, except any that an order of spins or orbitals brings, so the crystal may be unstable against one.", "The hull is built from a list of measured and predicted phases of these elements, in the same method. Most of those were relaxed by a learned potential and then loosely by DFT, which in a few left the potential's cell as it was.", "In our tests the cohesive energies of 22 transition metals missed by 0.4 eV per atom on average, and a compound carries its elements' errors in proportion.", "The states at the Fermi level are averaged over about 0.1 eV.", "A label such as Cu1 counts that element's sites, in the structure's order.", "The formation energy is relative to double hcp La, hcp Sc (ferromagnetic in r²SCAN, unlike the real metal; the moments lower that metal by about 40 meV per Sc atom), fcc Cu and fcc Al.", "Our list of phases has no other structure of this formula, so none was compared."], "values": {"formation_energy_eV_per_atom": -0.238, "energy_above_hull_meV_per_atom": 87, "cohesive_energy_eV_per_atom": 4.13, "band_gap_eV": 0.0, "states_at_fermi_level_per_eV_per_atom": 0.63, "unenhanced_sommerfeld_coefficient_mJ_per_K2_per_mol_of_atoms": 1.49, "density_g_per_cm3": 5.7, "volume_Å3_per_atom": 18.56, "magnetic_order": "none", "dimensions_of_bonding": 3, "is_polar": false, "nearest_neighbours_Å": {"Cu–Al": 2.47, "Sc–Cu": 2.63, "La–Cu": 3.2}, "neighbours": {"La": "8 Cu (6 at 3.20 and 2 at 3.35 Å) and 6 Sc at 3.69 Å", "Sc": "7 Cu (3 at 2.63, 3 at 2.65 and 1 at 2.80 Å), 3 Al at 3.08 Å and 3 La at 3.69 Å", "Cu1": "4 Sc (3 at 2.63 and 1 at 2.80 Å), 3 Al at 2.76 Å, 3 Cu at 2.91 Å and 1 La at 3.35 Å [3 more Cu at 3.31 Å]", "Cu2": "1 Al at 2.47 Å, 3 Sc at 2.65 Å, 3 Cu at 2.91 Å and 3 La at 3.20 Å", "Al": "8 Cu (2 at 2.47 and 6 at 2.76 Å) and 6 Sc at 3.08 Å"}, "lowest_mixture_of_other_formulas": [{"formula": "ScCu2Al", "space_group": "Fm-3m", "share_of_atoms": 0.5, "formation_energy_eV_per_atom": -0.435, "structure_is_from": "the Materials Project"}, {"formula": "LaCu", "space_group": "Pnma", "share_of_atoms": 0.25, "formation_energy_eV_per_atom": -0.162, "structure_is_from": "the Materials Project"}, {"formula": "ScCu", "space_group": "Pm-3m", "share_of_atoms": 0.25, "formation_energy_eV_per_atom": -0.27, "structure_is_from": "the Materials Project"}], "energy_above_that_mixture_meV_per_atom": 87}, "structure": {"cell": {"a": 4.409, "c": 26.452}, "sites": [["La", "3a", 0, 0, 0], ["Sc", "6c", 0, 0, 0.2323], ["Cu", "6c", 0, 0, 0.1266], ["Cu", "6c", 0, 0, 0.4067], ["Al", "3b", 0, 0, 0.5]], "relaxed_in": "r²SCAN", "before_relaxation": {"source": "a calculated one from the Alexandria database", "space_group": "R-3m", "cell": {"a": 4.483, "c": 26.058}, "sites": [["La", "3a", 0, 0, 0], ["Sc", "6c", 0, 0, 0.2317], ["Cu", "6c", 0, 0, 0.1233], ["Cu", "6c", 0, 0, 0.4054], ["Al", "3b", 0, 0, 0.5]]}}, "notes_on_the_results": {"notes": ["No lower state came from starting with parallel spins."]}, "run_times": {"relaxation_and_ground_state": ["The learned potential PET-MAD, first guess at the structure, which DFT may not use (8 atoms): 17 s on 4 vCPUs (AMD EPYC).", "r²SCAN single point, 5 runs (8 atoms): from 8 s (256 k-points, light settings) to 15 s (722 k-points) on 4 vCPUs (AMD EPYC), summing to 63 s.", "r²SCAN relaxation (8 atoms, 338 k-points, 6 steps): 9 s on 16 vCPUs (AMD EPYC).", "r²SCAN single point with band energies (8 atoms, 392 k-points, bands at 156 k-points): 9 s on 16 vCPUs (AMD EPYC).", "Together these used 10 vCPU-minutes."]}}